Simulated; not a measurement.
{"formula": "TmCuAs2", "space_group": "P4/nmm", "property": "relaxed structure and formation energy", "method": {"name": "r²SCAN", "program": "our DFT code", "known_error": "On compounds of trivalent lanthanides with 4f in the core in our tests, it missed measured volumes by 1.5% and five formation enthalpies by 0.1 eV per atom on average. Its competing phases and elements may have used any of our builds. Put on one zero, their energies agreed within 0.13 meV per atom in nine of ten, but about one magnetic run in fifty ended in another state."}, "notes": ["A learned potential took the relaxation's first steps, and DFT finished it. No distortion of lower symmetry was looked for, except any that an order of spins or orbitals brings, so the crystal may be unstable against one.", "The hull is built from a list of measured and predicted phases of these elements, in the same method. Most of those were relaxed by a learned potential and then loosely by DFT, which in a few left the potential's cell as it was.", "The states at the Fermi level are averaged over about 0.1 eV.", "A label such as As1 counts that element's sites, in the structure's order.", "Our list of phases has no other structure of this formula, so none was compared.", "Tm is calculated as trivalent, with its 4f electrons held in the core, so their moment and levels are left out. Its PAW file is pslibrary's, regenerated with an added f projector that was set by agreement with VASP.", "Holding 4f in the core leaves false steps in formation energy from one lanthanide to the next. The energy above the hull mostly cancels these steps. A frozen 4f shell overstates the lanthanides' contraction."], "values": {"formation_energy_eV_per_atom": -0.911, "energy_above_hull_meV_per_atom": 0, "band_gap_eV": 0.0, "states_at_fermi_level_per_eV_per_atom": 0.19, "unenhanced_sommerfeld_coefficient_mJ_per_K2_per_mol_of_atoms": 0.45, "density_g_per_cm3": 8.78, "volume_Å3_per_atom": 18.07, "magnetic_order_without_4f_moments": "none", "dimensions_of_bonding": 3, "is_polar": false, "nearest_neighbours_Å": {"Cu–As": 2.49, "As–As": 2.72, "Tm–As": 2.9}, "neighbours": {"Tm": "8 As (4 at 2.90 and 4 at 2.99 Å) and 4 Cu at 3.23 Å", "Cu": "4 As at 2.49 Å, 4 Cu at 2.72 Å and 4 Tm at 3.23 Å [CuAs₄ tetrahedron, angles 101 to 114°]", "As1": "4 As at 2.72 Å and 4 Tm at 2.99 Å", "As2": "4 Cu at 2.49 Å and 4 Tm at 2.90 Å"}, "shortest_distances_of_other_pairs_Å": {"Tm–Tm": 3.85}, "lowest_mixture_of_other_formulas": [{"formula": "TmAs", "space_group": "Fm-3m", "share_of_atoms": 0.5, "formation_energy_eV_per_atom": -1.789, "structure_is_from": "the Materials Project"}, {"formula": "CuAs10", "space_group": "P-1", "share_of_atoms": 0.275, "formation_energy_eV_per_atom": -0.011, "structure_is_by_analogy": true}, {"formula": "Cu", "share_of_atoms": 0.225}], "energy_above_that_mixture_meV_per_atom": -14}, "measured": ["Measured at 295 K: a = 3.854 Å and c = 9.778 Å (Zeitschrift für Kristallographie - New Crystal Structures 217, 455, 2002; COD 8100828). The relaxed volume is 0.5% smaller. In the measured cell, the relaxed fractional coordinates put every atom within 0.03 Å of its measured place.", "Measured: volume 18.15 Å³/atom (295 K, diffraction)."], "structure": {"origin_choice": 2, "cell": {"a": 3.846, "c": 9.772}, "sites": [["Tm", "2c", 0.25, 0.25, 0.2651], ["Cu", "2a", 0.75, 0.25, 0], ["As", "2b", 0.75, 0.25, 0.5], ["As", "2c", 0.25, 0.25, 0.838]], "relaxed_in": "r²SCAN", "before_relaxation": {"source": "a measured one from the Crystallography Open Database", "space_group": "P4/nmm", "origin_choice": 2, "cell": {"a": 3.854, "c": 9.778}, "sites": [["Tm", "2c", 0.25, 0.25, 0.2637], ["Cu", "2a", 0.75, 0.25, 0], ["As", "2b", 0.75, 0.25, 0.5], ["As", "2c", 0.25, 0.25, 0.8356]]}}, "notes_on_the_results": {"notes": ["Through its 8 As, Tm shares faces with 4 Tm, edges with 4 Tm and 4 Cu, and corners with 4 Tm and 8 Cu. Through its 4 As, Cu shares edges with 4 Tm and 4 Cu, and corners with 8 Tm and 4 Cu (Cu–As–Cu 101°).", "The formation energy is relative to hcp Tm (taken without spin, though weak 5d moments would lower that metal by about 25 meV per atom in r²SCAN with 4f frozen), fcc Cu and black As (not its usual form).", "The relaxed crystal is itself among the listed phases, one from the Materials Project, and the Materials Project or the COD lists a sample in its space group.", "No lower state came from starting with parallel spins.", "Its electrons could fill whole bands, but these overlap the next by at least 0.86 eV."]}, "run_times": {"relaxation_and_ground_state": ["Our DFT code, r²SCAN single point, 5 runs (8 atoms): from 10 s (588 k-points) to 15 s (256 k-points, spin-polarised, light settings) on 4 vCPUs (AMD EPYC), summing to 57 s.", "Our DFT code, r²SCAN relaxation (8 atoms, 256 k-points, 4 steps): 13 s on 4 vCPUs (AMD EPYC).", "Our DFT code, r²SCAN single point with band energies (8 atoms, 294 k-points, bands at 160 k-points): 20 s on 4 vCPUs (AMD EPYC).", "Together these used 6.0 vCPU-minutes."]}}